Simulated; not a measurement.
{"formula": "EuS", "space_group": "Fm-3m", "property": "formation and cohesive energy", "units": {"formation energy": "eV per atom", "cohesive energy": "eV per atom"}, "notes": ["The measured volume is a single paper's, mostly at room temperature, and other papers' can differ from it by 1 or 2%.", "These energies are for 0 K, without zero-point motion, and without spin–orbit coupling unless their method names it.", "The starting structure is a measured one from the Crystallography Open Database, with 2 atoms in the primitive cell.", "Each ground state has the lowest of a few collinear magnetic orders, which needn't be the real crystal's.", "A method without structure_from relaxed the crystal itself. Its time sums all of its runs on this crystal, with any search of magnetic orders. A method with structure_from starts from that ground state, whose runs its time leaves out, and so does one with relaxed_again_from, which then relaxes the crystal by its own method. Runs on elements and free atoms, which many crystals share, are mostly left out too. Machines differ, so like runs' times can differ severalfold. K-points are counted before symmetry."], "notes_on_several_methods": [{"methods": ["MACE-MPA-0 (a learned potential that was trained on PBE), at its own relaxed structure and not DFT's", "PET-OMat (a learned potential that was trained on PBE), at its own relaxed structure and not DFT's", "PET-OMATPES (a learned potential that was trained on r²SCAN), at its own relaxed structure and not DFT's", "LDA", "BLYP", "PBE", "PBEsol", "revPBE", "RPBE", "BEEF-vdW", "optB86b-vdW", "optB88-vdW", "PBE+D3", "rev-vdW-DF2", "revPBE+D3", "rVV10", "vdW-DF-cx", "vdW-DF2", "vdW-DF3-opt2", "BEEF-vdW, with its ensemble's spread", "LAK", "r²SCAN", "r²SCAN+D3", "r²SCAN+D4", "r²SCAN+rVV10", "RPA"], "note": "The ground state's runs didn't search the filling of the open d or f shell, so a state of lower energy, perhaps with a gap, may have been missed."}], "calculated": {"learned potentials": [{"method": "MACE-MPA-0 (a learned potential that was trained on PBE), at its own relaxed structure and not DFT's", "program": "UPET 0.3.1; MACE 0.3.16; ASE 3.30", "values": {"formation energy": -2.159}, "vCPU_hours": 0.25, "longest_run": "The learned potentials MACE-MPA-0, PET-MAD, PET-OMat and PET-OMATPES, relaxation in each (32 atoms): 1.9 min on 4 vCPUs (AMD EPYC)", "time_is_shared_with": ["PET-OMATPES", "PET-OMat"]}, {"method": "PET-OMat (a learned potential that was trained on PBE), at its own relaxed structure and not DFT's", "program": "UPET 0.3.1; MACE 0.3.16; ASE 3.30", "values": {"formation energy": -2.17}, "vCPU_hours": 0.25, "longest_run": "The learned potentials MACE-MPA-0, PET-MAD, PET-OMat and PET-OMATPES, relaxation in each (32 atoms): 1.9 min on 4 vCPUs (AMD EPYC)", "time_is_shared_with": ["PET-OMATPES", "MACE-MPA-0"]}, {"method": "PET-OMATPES (a learned potential that was trained on r²SCAN), at its own relaxed structure and not DFT's", "program": "UPET 0.3.1; MACE 0.3.16; ASE 3.30", "notes": ["In our tests against r²SCAN, PET-OMATPES's formation energies were typically 0.1 eV too low for each Eu (with a scatter of 0.05)."], "values": {"formation energy": -2.479}, "vCPU_hours": 0.25, "longest_run": "The learned potentials MACE-MPA-0, PET-MAD, PET-OMat and PET-OMATPES, relaxation in each (32 atoms): 1.9 min on 4 vCPUs (AMD EPYC)", "time_is_shared_with": ["PET-OMat", "MACE-MPA-0"]}], "the local density approximation": [{"method": "LDA", "program": "our DFT code", "notes": ["Its PAW files were made for PBE, and in tests two programs' LDA formation energies typically differed by 0.01 eV per atom, and by 0.02 in oxides."], "values": {"formation energy": -2.334}, "volume_above_measured_percent": -15.0, "magnetic_order": "ferromagnetic", "vCPU_hours": 1.1, "longest_run": "Our DFT code, LDA relaxation (8 atoms, 1,728 k-points, spin-polarised, 5 steps): 70 s on 16 vCPUs (Intel Xeon)"}], "GGAs": [{"method": "BLYP", "program": "our DFT code", "values": {"formation energy": -2.236}, "volume_above_measured_percent": 1.0, "magnetic_order": "ferromagnetic", "vCPU_hours": 1.2, "longest_run": "Our DFT code, BLYP relaxation (4 atoms, 2,048 k-points, spin-polarised, 5 steps): 2.6 min on 16 vCPUs (Intel Xeon)"}, {"method": "PBE", "program": "VASP 6.6.1", "values": {"formation energy": -2.179}, "volume_above_measured_percent": -6.3, "magnetic_order": "ferromagnetic"}, {"method": "PBE", "program": "our DFT code", "values": {"formation energy": -2.181}, "volume_above_measured_percent": -5.8, "magnetic_order": "ferromagnetic", "vCPU_hours": 0.57, "longest_run": "Our DFT code, PBE relaxation (4 atoms, 2,048 k-points, spin-polarised, 4 steps): 81 s on 16 vCPUs (Intel Xeon)"}, {"method": "PBEsol", "program": "our DFT code", "values": {"formation energy": -2.263}, "volume_above_measured_percent": -11.7, "magnetic_order": "ferromagnetic", "vCPU_hours": 1.3, "longest_run": "Our DFT code, PBEsol relaxation (4 atoms, 3,456 k-points, spin-polarised, 4 steps): 2.6 min on 16 vCPUs (Intel Xeon)"}, {"method": "PBEsol", "program": "VASP 6.6.1", "values": {"formation energy": -2.256}, "volume_above_measured_percent": -12.1, "magnetic_order": "ferromagnetic"}, {"method": "revPBE", "program": "our DFT code", "values": {"formation energy": -2.097}, "volume_above_measured_percent": -2.3, "magnetic_order": "ferromagnetic", "vCPU_hours": 1.1, "longest_run": "Our DFT code, revPBE relaxation (4 atoms, 1,936 k-points, spin-polarised, 4 steps): 1.9 min on 16 vCPUs (Intel Xeon)"}, {"method": "RPBE", "program": "our DFT code", "values": {"formation energy": -2.078}, "volume_above_measured_percent": -1.0, "magnetic_order": "ferromagnetic", "vCPU_hours": 1.1, "longest_run": "Our DFT code, RPBE relaxation (4 atoms, 1,936 k-points, spin-polarised, 4 steps): 2.3 min on 16 vCPUs (Intel Xeon)"}], "GGAs with dispersion forces": [{"method": "BEEF-vdW", "program": "VASP 6.6.1", "values": {"formation energy": -2.202}, "volume_above_measured_percent": -1.1, "magnetic_order": "ferromagnetic"}, {"method": "optB86b-vdW", "program": "VASP 6.6.1", "values": {"formation energy": -2.312}, "volume_above_measured_percent": -8.9, "magnetic_order": "ferromagnetic"}, {"method": "optB88-vdW", "program": "VASP 6.6.1", "values": {"formation energy": -2.348}, "volume_above_measured_percent": -6.8, "magnetic_order": "ferromagnetic"}, {"method": "PBE+D3", "program": "our DFT code", "values": {"formation energy": -2.296}, "volume_above_measured_percent": -10.0, "magnetic_order": "ferromagnetic", "vCPU_hours": 0.71, "longest_run": "Our DFT code, PBE+D3 relaxation (4 atoms, 2,048 k-points, spin-polarised, 4 steps): 58 s on 16 vCPUs (Intel Xeon)"}, {"method": "rev-vdW-DF2", "program": "VASP 6.6.1", "values": {"formation energy": -2.302}, "volume_above_measured_percent": -8.5, "magnetic_order": "ferromagnetic"}, {"method": "revPBE+D3", "program": "our DFT code", "values": {"formation energy": -2.324}, "volume_above_measured_percent": -10.7, "magnetic_order": "ferromagnetic", "vCPU_hours": 0.73, "longest_run": "Our DFT code, revPBE+D3 relaxation (8 atoms, 196 k-points, spin-polarised, 4 steps): 2.5 min on 4 vCPUs (Intel Xeon)"}, {"method": "rVV10", "program": "VASP 6.6.1", "values": {"formation energy": -2.277}, "volume_above_measured_percent": -6.0, "magnetic_order": "ferromagnetic"}, {"method": "vdW-DF-cx", "program": "VASP 6.6.1", "values": {"formation energy": -2.311}, "volume_above_measured_percent": -10.5, "magnetic_order": "ferromagnetic"}, {"method": "vdW-DF2", "program": "VASP 6.6.1", "values": {"formation energy": -2.327}, "volume_above_measured_percent": 2.5, "magnetic_order": "ferromagnetic"}, {"method": "vdW-DF3-opt2", "program": "VASP 6.6.1", "values": {"formation energy": -2.309}, "volume_above_measured_percent": -9.2, "magnetic_order": "ferromagnetic"}, {"method": "BEEF-vdW, with its ensemble's spread", "program": "VASP 6.6.1", "relaxed_again_from": "r²SCAN+rVV10", "magnetic_order_of_its_ground_state": "ferromagnetic", "uncertainty_of_the_calculation": {"formation energy": 0.18}, "values": {"formation energy": -2.202}}], "meta-GGAs": [{"method": "LAK", "program": "VASP 6.6.1", "values": {"formation energy": -2.368}, "volume_above_measured_percent": -0.6, "magnetic_order": "ferromagnetic"}, {"method": "r²SCAN", "program": "our DFT code", "values": {"formation energy": -2.456, "cohesive energy": 5.02}, "volume_above_measured_percent": -4.7, "magnetic_order": "ferromagnetic", "vCPU_hours": 0.84, "longest_run": "Our DFT code, r²SCAN relaxation (2 atoms, 16×16×16 k-mesh, spin-polarised, 4 steps): 78 s on 4 vCPUs (Intel Xeon)"}, {"method": "r²SCAN", "program": "VASP 6.6.1", "values": {"formation energy": -2.46, "cohesive energy": 5.04}, "volume_above_measured_percent": -5.3, "magnetic_order": "ferromagnetic"}, {"method": "r²SCAN+D3", "program": "our DFT code", "values": {"formation energy": -2.503}, "volume_above_measured_percent": -6.6, "magnetic_order": "ferromagnetic", "vCPU_hours": 1.8, "longest_run": "Our DFT code, r²SCAN+D3 relaxation (4 atoms, 2,048 k-points, spin-polarised, 4 steps): 3.1 min on 16 vCPUs (Intel Xeon)"}, {"method": "r²SCAN+D4", "program": "our DFT code", "values": {"formation energy": -2.487}, "volume_above_measured_percent": -5.9, "magnetic_order": "ferromagnetic", "vCPU_hours": 1.2, "longest_run": "Our DFT code, r²SCAN+D4 relaxation (4 atoms, 2,048 k-points, spin-polarised, 4 steps): 2.6 min on 16 vCPUs (Intel Xeon)"}, {"method": "r²SCAN+rVV10", "program": "our DFT code", "values": {"formation energy": -2.493, "cohesive energy": 5.23}, "volume_above_measured_percent": -6.6, "magnetic_order": "ferromagnetic", "vCPU_hours": 1.5, "longest_run": "Our DFT code, r²SCAN+rVV10 relaxation (8 atoms, 1,024 k-points, spin-polarised, 4 steps): 2.6 min on 16 vCPUs (AMD EPYC)"}], "hybrid functionals": [{"method": "B3LYP", "program": "our DFT code", "values": {"formation energy": -2.414}, "volume_above_measured_percent": 4.1, "magnetic_order": "ferromagnetic", "vCPU_hours": 22, "longest_run": "Our DFT code, B3LYP relaxation (4 atoms, 512 k-points, spin-polarised, 5 steps): 23 min on 16 vCPUs (Intel Xeon)", "notes_on_the_results": {"notes": ["Its formation energy is from distorted bcc Eu (space group Cmme, antiferromagnetic in the lowest state that our search found in B3LYP) and orthorhombic S₈ (space group Fddd)."]}}, {"method": "HSE06", "program": "our DFT code", "values": {"formation energy": -2.318}, "volume_above_measured_percent": 0.3, "magnetic_order": "ferromagnetic", "vCPU_hours": 27, "longest_run": "Our DFT code, HSE06 relaxation (4 atoms, 512 k-points, spin-polarised, 5 steps): 35 min on 16 vCPUs (Intel Xeon)", "notes_on_the_results": {"notes": ["Its formation energy is from distorted bcc Eu (space group Cmme, antiferromagnetic in the lowest state that our search found in HSE06) and orthorhombic S₈ (space group Fddd)."]}}, {"method": "HSE06+D3", "program": "our DFT code", "values": {"formation energy": -2.474}, "volume_above_measured_percent": -5.4, "magnetic_order": "ferromagnetic", "vCPU_hours": 17, "longest_run": "Our DFT code, HSE06+D3 relaxation (4 atoms, 512 k-points, spin-polarised, 4 steps): 25 min on 16 vCPUs (Intel Xeon)", "notes_on_the_results": {"notes": ["Its formation energy is from distorted bcc Eu (space group Cmme, antiferromagnetic in the lowest state that our search found in HSE06+D3) and orthorhombic S₈ (space group Fddd)."]}}, {"method": "HSEsol", "program": "our DFT code", "values": {"formation energy": -2.374}, "volume_above_measured_percent": -3.8, "magnetic_order": "ferromagnetic", "vCPU_hours": 23, "longest_run": "Our DFT code, HSEsol relaxation (4 atoms, 512 k-points, spin-polarised, 4 steps): 20 min on 16 vCPUs (Intel Xeon)", "notes_on_the_results": {"notes": ["Its formation energy is from distorted bcc Eu (space group Cmme, antiferromagnetic in the lowest state that our search found in HSEsol) and orthorhombic S₈ (space group Fddd)."]}}, {"method": "PBE0", "program": "our DFT code", "values": {"formation energy": -2.337}, "volume_above_measured_percent": 0.3, "magnetic_order": "ferromagnetic", "vCPU_hours": 33, "longest_run": "Our DFT code, PBE0 relaxation (4 atoms, 512 k-points, spin-polarised, 5 steps): 34 min on 16 vCPUs (Intel Xeon)", "notes_on_the_results": {"notes": ["Its formation energy is from distorted bcc Eu (space group Cmme, antiferromagnetic in the lowest state that our search found in PBE0) and orthorhombic S₈ (space group Fddd)."]}}, {"method": "r²SCAN0", "program": "our DFT code", "values": {"formation energy": -2.508}, "volume_above_measured_percent": 0.4, "magnetic_order": "ferromagnetic", "vCPU_hours": 30, "longest_run": "Our DFT code, r²SCAN0 relaxation (4 atoms, 512 k-points, spin-polarised, 5 steps): 36 min on 16 vCPUs (Intel Xeon)", "notes_on_the_results": {"notes": ["Its formation energy is from distorted bcc Eu (space group Cmme, antiferromagnetic in the lowest state that our search found in r²SCAN0) and orthorhombic S₈ (space group Fddd)."]}}, {"method": "r²SCANh", "program": "our DFT code", "values": {"formation energy": -2.473}, "volume_above_measured_percent": -1.8, "magnetic_order": "ferromagnetic, undecided", "vCPU_hours": 15, "longest_run": "Our DFT code, r²SCANh relaxation (4 atoms, 512 k-points, spin-polarised, 4 steps): 28 min on 16 vCPUs (Intel Xeon)", "notes_on_the_results": {"notes": ["Its formation energy is from distorted bcc Eu (space group Cmme, antiferromagnetic in the lowest state that our search found in r²SCANh) and orthorhombic S₈ (space group Fddd)."]}}], "the RPA": [{"method": "RPA", "program": "VASP 6.6.1", "structure_from": "r²SCAN+rVV10", "magnetic_order_of_its_ground_state": "ferromagnetic", "qualified_as": {"formation energy": "from ferromagnetic distorted bcc Eu"}, "uncertainty_of_the_calculation": {"formation energy": 0.07, "cohesive energy": 0.15}, "notes": ["In our two tests on magnetic alloys the RPA was no surer than r²SCAN.", "The RPA's orbitals, r²SCAN's and not PBEsol's, were chosen here partly because they matched measured energies and volumes slightly better, in tests that may have included this crystal."], "values": {"formation energy": -2.48, "cohesive energy": 4.77}}]}, "without_a_value": [{"methods": ["AM05 in VASP"], "why": "It ran, and gave no value of this that we count. Its report says: Elemental S couldn't be calculated in AM05, so there is no formation energy."}, {"methods": ["r²SCAN in ABINIT"], "why": "It ran, and gave no value of this that we count."}, {"methods": ["SCAN in VASP"], "why": "Our set-up doesn't run it."}, {"methods": ["revTPSS in VASP"], "why": "Our set-up doesn't run it."}, {"methods": ["MS2 in VASP"], "why": "Our set-up doesn't run it."}, {"methods": ["r²SCAN-L in VASP"], "why": "Our set-up doesn't run it."}, {"methods": ["OFR2 in VASP"], "why": "Our set-up doesn't run it."}, {"methods": ["AFQMC on cohesion"], "why": "Our set-up doesn't run it: AFQMC isn't set up for Eu, for want of an atomic dataset with which its Hartree–Fock and RPA parts are known to be sound."}, {"methods": ["diffusion Monte Carlo on cohesion"], "why": "Our set-up doesn't run it: This tool has no energy for a free atom of Eu."}]}